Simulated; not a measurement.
{"formula": "MnTaWO6", "space_group": "P4_2nm", "property": "phonon spectrum", "method": {"name": "harmonic phonons by finite displacements in r²SCAN+U", "program": "The DFT code for the forces and phonopy 4.13 for the interpolation, with our own scripts for the force constants and sums", "known_error": "In our tests of r²SCAN on magnetic insulators, mostly with a U, the highest optical frequency at Γ, without any longitudinal shift, was typically 1% from the measured one and at worst 35% (17 crystals), and the entropy, which lacks the spins' part, up to 22% too low (4)."}, "notes": ["The force constants are from frozen waves at 6 distinct wavevectors, on a superlattice that is at least 9 Å across.", "The LO–TO splitting is from Born charges and ε∞ found by perturbation theory with PBEsol+U, on the crystal as relaxed in PBEsol+U, with a U of 3.9 eV on Mn and 6.2 eV on W, so the longitudinal modes and the highest frequency are less sure than the rest.", "On a superlattice under 10 Å across the displacements may be off by 5% or more, since it has few of the long waves on which they rest.", "The sums over the modes are given whether or not the crystal survives to each temperature, and leave out anharmonicity, thermal expansion and the spins' part.", "An instability between the calculated wavevectors could be missed, as could a weak one to a uniform strain.", "The Debye temperature is that of a Debye spectrum with the same mean frequency, and can lie far from the usual one, which rests on the sound waves.", "The dispersion's lines are in the reciprocal axes of the conventional cell, and run from Γ up to the wave that doubles the primitive cell. A point with * is interpolated, which is least sure for the lowest branches, and can make a real mode imaginary. At ζ = 0 the longitudinal modes have their shift for that direction. On a superlattice under 10 Å across, a low mode with * can be off by half or more, as one was in our test of HfVGe.", "The values leave out spin–orbit coupling.", "The remaining notes are on the crystal's structure and ground state.", "The gap in r²SCAN+U may be too narrow, but a U on Mo or W can also open a gap in a crystal that is really a metal.", "The magnetic orders were compared without spin–orbit coupling, which is strong on W, and can change which is lowest.", "r²SCAN+U can choose the wrong magnetic order, or give one to a crystal that really has none."], "caution": "The crystal's structure or ground state is in some doubt; see the notes after the results.", "structure": {"cell": {"a": 4.717, "c": 9.438}, "sites": [["Mn", "2a", 0, 0, 0], ["Ta", "2a", 0, 0, 0.3395], ["W", "2a", 0, 0, 0.6681], ["O", "4c", 0.1873, 0.1873, 0.5009], ["O", "4c", 0.2081, 0.2081, 0.8233], ["O", "4c", 0.2141, 0.2141, 0.1831]], "relaxed_in": "r²SCAN+U (U = 1.7 eV on Mn and 3 eV on W)", "starting_structure": "a calculated one from the Alexandria database"}, "values": {"has_imaginary_modes": false, "highest_frequency_cm-1": 869, "optical_frequencies_at_gamma_cm-1": [62, 62, 110, 116, 116, 135, 154, 154, 185, 196, 196, 200, 210, 219, 226, 226, 227, 228, 257, 257, 268, 268, 289, 289, 301, 304, 381, 381, 405, 405, 407, 410, 424, 425, 461, 461, 464, 517, 517, 529, 587, 587, 594, 594, 620, 640, 649, 663, 702, 853, 869], "frequencies_at_zone_boundary_cm-1": {"A": [42, 42, 71, 71, 107, 107, 125, 126, 144, 144, 167, 171, 186, 186, 214, 214, 230, 232, 232, 233, 240, 244, 307, 308, 319, 320, 333, 333, 333, 362, 362, 371, 393, 395, 412, 412, 419, 419, 468, 468, 494, 496, 496, 506, 585, 585, 597, 597, 650, 658, 810, 810, 818, 819], "M": [45, 45, 70, 70, 93, 93, 104, 104, 139, 139, 190, 190, 213, 213, 214, 214, 223, 223, 231, 231, 258, 258, 303, 303, 307, 307, 320, 320, 347, 347, 369, 369, 394, 394, 404, 404, 433, 433, 458, 458, 500, 500, 503, 503, 584, 584, 597, 597, 654, 654, 808, 808, 820, 820], "Z": [45, 45, 53, 53, 104, 104, 114, 114, 149, 149, 157, 157, 164, 164, 181, 181, 241, 241, 244, 244, 256, 256, 267, 267, 275, 275, 289, 289, 382, 382, 404, 404, 417, 417, 417, 417, 464, 464, 464, 464, 513, 513, 587, 587, 594, 594, 628, 628, 649, 649, 706, 706, 866, 866], "X": [65, 65, 113, 113, 124, 124, 127, 127, 131, 131, 156, 156, 177, 177, 222, 222, 227, 227, 255, 255, 258, 258, 266, 266, 275, 275, 305, 305, 354, 354, 370, 370, 387, 387, 411, 411, 448, 448, 481, 481, 514, 514, 548, 548, 595, 595, 632, 632, 656, 656, 800, 800, 826, 826], "R": [70, 70, 108, 108, 119, 119, 132, 132, 140, 140, 160, 160, 175, 175, 208, 208, 236, 236, 238, 238, 249, 249, 262, 262, 280, 280, 322, 322, 356, 356, 367, 367, 382, 382, 422, 422, 439, 439, 496, 496, 510, 510, 552, 552, 579, 579, 639, 639, 654, 654, 804, 804, 820, 820]}, "dispersion_cm-1": {"(ζ, 0, 0)": {"ζ = 0": [0, 0, 0, 62, 66, 110, 116, 118, 135, 154, 173, 185, 196, 200, 205, 210, 219, 226, 227, 228, 250, 257, 261, 268, 287, 289, 301, 304, 349, 381, 383, 405, 405, 407, 410, 424, 425, 461, 462, 464, 517, 529, 576, 587, 591, 594, 620, 640, 649, 663, 702, 773, 853, 869], "ζ = 1/4*": [49, 72, 78, 84, 93, 101, 115, 120, 153, 157, 158, 173, 175, 191, 212, 213, 228, 231, 238, 241, 255, 261, 263, 275, 281, 287, 288, 302, 360, 363, 369, 382, 390, 410, 413, 417, 435, 453, 471, 475, 515, 519, 548, 577, 585, 608, 613, 642, 652, 663, 749, 790, 839, 855], "ζ = 1/2": [65, 65, 113, 113, 124, 124, 127, 127, 131, 131, 156, 156, 177, 177, 222, 222, 227, 227, 255, 255, 258, 258, 266, 266, 275, 275, 305, 305, 354, 354, 370, 370, 387, 387, 411, 411, 448, 448, 481, 481, 514, 514, 548, 548, 595, 595, 632, 632, 656, 656, 800, 800, 826, 826]}, "(ζ, ζ, 0)": {"ζ = 0": [0, 0, 0, 62, 66, 110, 116, 118, 135, 154, 173, 185, 196, 200, 205, 210, 219, 226, 227, 228, 250, 257, 261, 268, 287, 289, 301, 304, 349, 381, 383, 405, 405, 407, 410, 424, 425, 461, 462, 464, 517, 529, 576, 587, 591, 594, 620, 640, 649, 663, 702, 773, 853, 869], "ζ = 1/4*": [57, 63, 71, 83, 108, 114, 121, 125, 132, 150, 158, 174, 182, 206, 210, 221, 222, 230, 238, 249, 255, 258, 269, 280, 287, 291, 299, 313, 352, 357, 357, 370, 402, 404, 415, 416, 427, 455, 457, 485, 506, 512, 526, 577, 588, 595, 597, 617, 645, 662, 773, 806, 831, 853], "ζ = 1/2": [45, 45, 70, 70, 93, 93, 104, 104, 139, 139, 190, 190, 213, 213, 214, 214, 223, 223, 231, 231, 258, 258, 303, 303, 307, 307, 320, 320, 347, 347, 369, 369, 394, 394, 404, 404, 433, 433, 458, 458, 500, 500, 503, 503, 584, 584, 597, 597, 654, 654, 808, 808, 820, 820]}, "(0, 0, ζ)": {"ζ = 0": [0, 0, 0, 62, 62, 110, 116, 116, 135, 154, 154, 185, 196, 196, 200, 212, 226, 226, 227, 228, 228, 257, 257, 268, 268, 289, 289, 304, 381, 381, 405, 405, 407, 410, 422, 425, 461, 461, 464, 467, 517, 517, 587, 587, 594, 594, 620, 636, 648, 649, 702, 704, 861, 869], "ζ = 1/4*": [27, 27, 56, 59, 59, 116, 116, 118, 140, 150, 150, 167, 181, 188, 188, 192, 234, 234, 237, 240, 248, 257, 257, 267, 267, 289, 289, 296, 382, 382, 405, 405, 411, 412, 421, 423, 462, 462, 464, 466, 515, 515, 587, 587, 594, 594, 622, 634, 648, 649, 704, 705, 862, 868], "ζ = 1/2": [45, 45, 53, 53, 104, 104, 114, 114, 149, 149, 157, 157, 164, 164, 181, 181, 241, 241, 244, 244, 256, 256, 267, 267, 275, 275, 289, 289, 382, 382, 404, 404, 417, 417, 417, 417, 464, 464, 464, 464, 513, 513, 587, 587, 594, 594, 628, 628, 649, 649, 706, 706, 866, 866]}}, "density_of_states": {"bin_width_cm-1": 50, "percent_of_modes": [1, 6, 11, 8, 11, 11, 4, 9, 8, 4, 6, 6, 4, 3, 0, 2, 5, 1]}, "mean_frequency_cm-1": 358, "mean_frequency_by_element_cm-1": {"Mn": 194, "Ta": 166, "W": 180, "O": 448}, "debye_temperature_of_the_mean_frequency_K": 687, "widest_gap_cm-1": 39, "branch_groups": [{"branches": 50, "range_cm-1": [0, 663], "kinetic_energy_percent": {"O": 64, "Mn": 12, "Ta": 12, "W": 12}}, {"branches": 4, "range_cm-1": [702, 869], "kinetic_energy_percent": {"O": 98}}], "zero_point_energy_meV_per_atom": 66.6, "vibrational_free_energy_meV_per_atom": {"50 K": 66, "100 K": 65, "200 K": 56, "298 K": 39, "600 K": -48, "1000 K": -219}, "vibrational_entropy_J_per_K_mol_atoms": {"50 K": 1.3, "100 K": 4.9, "200 K": 12.9, "298 K": 19.7, "600 K": 34.7, "1000 K": 46.8}, "isochoric_heat_capacity_J_per_K_mol_atoms": {"50 K": 2.9, "100 K": 7.9, "200 K": 15.2, "298 K": 19.1, "600 K": 23.1, "1000 K": 24.2}, "isochoric_specific_heat_at_298_K_J_per_g_K": 0.333, "mean_on_site_force_constant_N_per_m": {"Mn": 141, "Ta": 439, "W": 506, "O": 223}, "rms_displacement_along_one_axis_at_298_K_Å": {"Mn": 0.078, "Ta": 0.063, "W": 0.058, "O": 0.077}, "rms_displacement_along_one_axis_at_0_K_Å": {"Mn": 0.043, "Ta": 0.028, "W": 0.027, "O": 0.055}, "rms_displacement_by_axis_at_298_K_Å": {"Mn": {"c": 0.072, "perpendicular to c": 0.081}, "Ta": {"c": 0.064, "perpendicular to c": 0.063}, "W": {"c": 0.055, "perpendicular to c": 0.059}, "O": {"c": 0.073, "perpendicular to c": 0.079}}}, "ground_state": {"method": "r²SCAN+U", "program": "dft", "energy_above_hull_meV_per_atom": 28, "magnetic_order": "antiferromagnetic"}, "notes_on_the_results": {"notes": ["The optical frequencies at Γ are without the shift of the longitudinal modes, which takes none above the highest.", "The zone's boundary is listed only where a wave doubles the cell. The softest mode there has 53% of its kinetic energy on Ta, 32% on W and 12% on Mn, and moves the atoms mostly perpendicular to c. Ta moves furthest.", "The forces are those of its calculated antiferromagnetic order at 0 K.", "The remaining notes are on the crystal's structure and ground state.", "The ground state's band edges weren't searched for again with spin–orbit coupling, so its gap with that may be too wide."]}, "run_times": {"this_property": ["r²SCAN+U single point, 74 runs (spin-polarised): from 25 s (36 atoms, 64 k-points) to 2.8 min (72 atoms, 32 k-points) on 16 vCPUs, summing to 1.7 h.", "PBEsol+U single point, 2 runs (36 atoms, 32 k-points, spin-polarised): 25 s each on 4 vCPUs (AMD EPYC).", "PBEsol+U single point (36 atoms, 100 k-points, spin-polarised): 14 s on 16 vCPUs (AMD EPYC).", "PBEsol+U search for the lowest filling of the orbitals (36 atoms, 9 k-points, spin-polarised, light settings): 90 s on 4 vCPUs (AMD EPYC).", "PBEsol+U relaxation (36 atoms, 32 k-points, spin-polarised, 5 steps): 19 s on 16 vCPUs (AMD EPYC).", "PBEsol+U single point with band energies, 4 runs (36 atoms, 100 k-points, spin-polarised): from 31 s (bands at 15 k-points) to 48 s (bands at 41 k-points) on 16 vCPUs (AMD EPYC), summing to 2.5 min.", "PBEsol+U DFPT permittivity and Born charges with their ground state (36 atoms, 32 k-points, further k-points of its own for the field's response, spin-polarised): 56 s on 16 vCPUs (AMD EPYC).", "phonopy, phonon spectrum and thermal properties from given force constants (18 atoms): 3 s on 4 vCPUs (AMD EPYC).", "phonopy, phonon density of states from given force constants (18 atoms): 2 s on 4 vCPUs (AMD EPYC).", "phonopy, phonon dispersion from given force constants (18 atoms): 3 s on 4 vCPUs (AMD EPYC).", "Together these used 28 vCPU-hours."]}}